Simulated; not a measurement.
{"formula": "TiPdSn", "space_group": "F-43m", "property": "refractive index and optical absorption", "method": {"name": "r²SCAN by independent particles, moved to HSE06's gap, without excitons, local fields, phonons or spin–orbit coupling", "program": "dft", "known_error": "In our tests on 54 crystals with direct gaps over 1.2 eV, it missed the refractive index measured below the gap by 3% on average, while Abbe numbers were about a quarter too high, and absorption near the edge was often only half the measured."}, "notes": ["The onsets share the error of HSE06's gap. In our tests on nine compounds of Pd, Pt or Ir without moments, none an oxide, fluoride or chloride, HSE06 missed the measured gap by 0.3 eV on average, either way.", "Coordinates of k are in the reciprocal axes of the conventional cell.", "The remaining notes are on the crystal's structure and ground state.", "In an intermetallic compound, boride, carbide or silicide of a transition metal, the gap in r²SCAN can be too wide as well as too narrow."], "caution": "Some of these results are doubtful; see the notes after them.", "values": {"refractive_index_at_long_wavelengths": 4.45, "electronic_permittivity": 19.8, "refractive_index_at_589_nm": 6.15, "abbe_number": null, "onset_of_direct_absorption_at_1_per_μm_eV": 1.65, "onset_above_band_gap_eV": 0.92, "onset_of_direct_absorption_at_10_per_μm_eV": 1.66, "direct_absorption_at_589_nm_per_μm": 70, "efficiency_of_an_ideal_solar_cell_0.5_μm_thick_by_direct_absorption_percent": 9.5}, "structure": {"cell": {"a": 6.17}, "sites": [["Ti", "4a", 0, 0, 0], ["Pd", "4c", 0.25, 0.25, 0.25], ["Sn", "4b", 0.5, 0.5, 0.5]], "relaxed_in": "r²SCAN", "starting_structure": "a calculated one from the Materials Project"}, "ground_state": {"method": "r²SCAN", "program": "dft", "energy_above_hull_meV_per_atom": 0, "magnetic_order": "none"}, "notes_on_the_results": {"notes": ["Every transition is moved up by 0.36 eV, which makes the least direct gap 1.65 eV, as in HSE06. The band gap in HSE06 is 0.73 eV, and without phonons nothing is absorbed between the two.", "The transition across r²SCAN's least direct gap, at a point near k = (0.17, 0.17, 0), is weak: its Kane energy 2|p|²/m is 0.62 eV, as a mean over polarisations. That is summed over the 2 transitions within about 0.03 eV of the lowest. The first transition at that point whose mean Kane energy is 1 eV or more lies 1.96 eV higher. But absorption is strong just above that gap, so the transition across the least direct gap doesn't describe the edge.", "Up to 9 eV, the mean ε₂, smoothed, has peaks of 42 at 2.2 eV, 18 at 4.2 eV, 11 at 6.1 eV and 5.5 at 7.8 eV.", "Light of 589 nm lies above the direct gap, so the index there is the real part of a complex one, which we haven't tested and which can change fast with the wavelength. The index doesn't rise from 656 nm to 486, where it is 6.71 and 3.00, so it has no Abbe number.", "Sunlight (AM1.5G) offers 58.9 mA/cm² above the band gap of 0.73 eV, of which a film 500 nm thick on a mirror, with no reflection at its front, absorbs 24.1 by direct transitions. With only the radiative loss of a perfect absorber with that gap, a film's efficiency would be 9.5%. With so indirect a gap a real film also absorbs with a phonon's help, as silicon does, and could be far more efficient."]}, "run_times": {"this_property": ["HSE06 single point with band energies (3 atoms, 6×6×6 k-mesh, bands at 1 k-point): 11 s on 16 vCPUs (AMD EPYC).", "r²SCAN single point with independent-particle optics, 2 runs (3 atoms, 8×8×8 k-mesh): 7 s (1 k-point for the optics, 16 empty bands) and 16 s (23 empty bands) on 4 vCPUs (AMD EPYC).", "Together these used 4.5 vCPU-minutes."]}}